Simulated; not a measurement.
{"material": "monolayer WSe₂ on VTe₂", "family": "contacts to monolayer semiconductors", "design": {"channel": "WSe2", "contact": "VTe2", "face": null}, "system": "monolayer WSe₂ on VTe₂", "channel": "WSe₂", "contact": "VTe₂", "contact_structure": "1T", "contact_face": "(0001)", "method": "One unstrained sheet on a slab of the contact, relaxed in r²SCAN+rVV10 by our DFT code, with 0.1 eV of Gaussian smearing, from a structure that the learned potential PET-MAD had chosen and relaxed. The free sheet's HSE06 band edges, with spin–orbit shifts from r²SCAN in VASP, are placed by the electrostatic potential at the sheet's innermost atoms. The values are the cells' weighted mean.", "check_against_measurements": {"summary": "Against published spectra of 18 monolayers on clean conductors (such as those of Bruix et al.), hole barriers were 0.20 eV off (root mean square, and 0.64 at worst), and the change from one channel to another 0.13 eV off, while three monolayer transistors' electron barriers (Xing et al. and Liu et al.) were 0.16 to 0.63 eV under the calculated ones. The change from one contact to another is much less sure: in those spectra it was 0.23 eV off, no better than predicting no change (0.20), and in devices, mostly of thicker flakes that were calculated as one sheet, it was 0.34 eV off against 0.42, a gain that rests on one laboratory's series, with only 5 of 14 large calculated changes measured at half their size or more. One more measured contact gave no result, as its relaxation didn't settle. A later comparison, with one spectrum each of MoSSe, WSSe, PtTe₂, phosphorene, arsenene and PbI₂ (such as that of Sakano et al.), was worse: their hole barriers were 0.38 eV off (0.73 for phosphorene), and a change of channel 0.41 eV, against 0.73 for predicting none. Beyond those, only the dichalcogenides of Mo and W, PtSe₂, InSe and GaSe were compared. The other properties, the metallic compounds and most of the other contacts weren't.", "properties": {"electron barrier": {"bar": "missed, with an error of 0.23 eV in a change of contact in spectra, against 0.20 for predicting no change, though it met the bar in devices and, over all the spectra, for a change of channel", "least_change_taken_as_resolved": "0.45 eV"}, "hole barrier": {"bar": "missed, with an error of 0.23 eV in a change of contact in spectra, against 0.20 for predicting no change, though it met the bar in devices and, over all the spectra, for a change of channel", "least_change_taken_as_resolved": "0.45 eV"}}, "failed": {"a barrier's change between two contacts, against spectra": "an error in a change of 0.23 eV, against a bar of 0.40 and 0.20 for predicting no change, though it beat that against devices"}}, "limits": "This is an ideal, clean and static contact to an undoped sheet, unlike a metal that is evaporated straight onto one. The free sheet's edges are moved rigidly, which leaves out the contact's screening of the gap and the mixing of their states. Barriers read from transistors can be far lower. Only Fe, Co and Ni have spin, and no charge density wave is looked for. The sheet can shift one thin slab's work function by up to about 0.3 eV.", "definitions": "The electron barrier is the sheet's conduction edge less the Fermi level, and the hole barrier the Fermi level less its valence edge. The spacing is between the two facing planes of atoms. The work of separation parts the two without letting either relax.", "free_sheet": {"lattice_A": [3.299, 3.299], "ionisation_energy_eV": 5.229, "electron_affinity_eV": 3.48}, "values": {"electron_barrier_eV": 1.314, "hole_barrier_eV": 0.436, "work_function_of_slab_underside_eV": 4.835, "vacuum_level_change_on_adding_sheet_eV": -0.031, "rigid_work_of_separation_J_per_m2": 0.284, "spacing_between_outer_planes_A": 3.676}, "cells": [{"contact_thickness": "2 layers", "contact_strains": [0.0017, 0.0017], "area_A2": 179.06, "weight": 1, "values": {"electron_barrier_eV": 1.314, "hole_barrier_eV": 0.436, "work_function_of_slab_underside_eV": 4.835, "vacuum_level_change_on_adding_sheet_eV": -0.031, "rigid_work_of_separation_J_per_m2": 0.284, "spacing_between_outer_planes_A": 3.676}, "largest_force_eV_per_A": 0.015, "structure_from_learned_potential": {"cell_A": [[-1.649, -14.284, 0.0], [11.546, -8.57, 0.0], [0.0, 0.0, 31.32]], "symbols": ["W", "Se", "Se", "W", "Se", "Se", "W", "Se", "Se", "W", "Se", "Se", "W", "Se", "Se", "W", "Se", "Se", "W", "Se", "Se", "W", "Se", "Se", "W", "Se", "Se", "W", "Se", "Se", "W", "Se", "Se", "W", "Se", "Se", "W", "Se", "Se", "W", "Se", "Se", "W", "Se", "Se", "W", "Se", "Se", "W", "Se", "Se", "W", "Se", "Se", "W", "Se", "Se", "Te", "Te", "Te", "Te", "Te", "Te", "Te", "Te", "Te", "Te", "Te", "Te", "Te", "Te", "Te", "Te", "V", "V", "V", "V", "V", "V", "V", "V", "V", "V", "V", "V", "V", "V", "V", "V", "Te", "Te", "Te", "Te", "Te", "Te", "Te", "Te", "Te", "Te", "Te", "Te", "Te", "Te", "Te", "Te", "Te", "Te", "Te", "Te", "Te", "Te", "Te", "Te", "Te", "Te", "Te", "Te", "Te", "Te", "Te", "Te", "V", "V", "V", "V", "V", "V", "V", "V", "V", "V", "V", "V", "V", "V", "V", "V", "Te", "Te", "Te", "Te", "Te", "Te", "Te", "Te", "Te", "Te", "Te", "Te", "Te", "Te", "Te", "Te"], "positions_A": [[4.131, -29.057, 22.653], [4.131, -27.154, 24.318], [4.133, -27.156, 20.988], [2.484, -26.198, 22.654], [2.481, -24.295, 24.32], [2.482, -24.293, 20.988], [0.832, -23.344, 22.654], [0.833, -21.439, 24.319], [0.834, -21.443, 20.99], [9.078, -31.916, 22.656], [9.079, -30.01, 24.319], [9.081, -30.01, 21.0], [7.428, -29.055, 22.656], [7.429, -27.152, 24.319], [7.434, -27.151, 20.991], [5.779, -26.202, 22.654], [5.779, -24.297, 24.319], [5.776, -24.296, 20.995], [4.128, -23.342, 22.656], [4.131, -21.437, 24.318], [4.137, -21.434, 20.995], [2.48, -20.484, 22.653], [2.481, -18.582, 24.318], [2.48, -18.581, 20.988], [0.831, -17.63, 22.653], [0.831, -15.725, 24.318], [0.83, -15.72, 20.994], [10.731, -29.057, 22.656], [10.729, -27.152, 24.319], [10.732, -27.154, 20.99], [9.079, -26.2, 22.654], [9.079, -24.297, 24.32], [9.079, -24.299, 20.988], [7.43, -23.346, 22.656], [7.432, -21.44, 24.319], [7.434, -21.445, 20.995], [5.782, -20.485, 22.656], [5.781, -18.582, 24.32], [5.786, -18.583, 20.988], [4.13, -17.633, 22.654], [4.131, -15.727, 24.318], [4.13, -15.732, 20.994], [2.481, -14.773, 22.656], [2.483, -12.868, 24.318], [2.49, -12.868, 20.994], [0.832, -11.916, 22.653], [0.832, -10.013, 24.319], [0.832, -10.013, 20.99], [10.725, -23.341, 22.654], [10.729, -21.439, 24.318], [10.733, -21.438, 20.988], [9.081, -20.487, 22.653], [9.078, -18.583, 24.319], [9.077, -18.581, 20.99], [7.429, -17.629, 22.654], [7.428, -15.725, 24.319], [7.432, -15.723, 20.99], [7.426, -17.15, 17.289], [4.54, -14.994, 17.282], [1.639, -12.864, 17.282], [-1.233, -10.722, 17.284], [7.831, -13.578, 17.284], [4.95, -11.435, 17.29], [2.064, -9.287, 17.289], [-0.823, -7.147, 17.271], [8.255, -10.005, 17.282], [5.357, -7.869, 17.281], [2.475, -5.715, 17.283], [-0.415, -3.578, 17.288], [8.656, -6.428, 17.282], [5.771, -4.292, 17.289], [2.894, -2.157, 17.281], [0.001, -0.004, 17.288], [8.657, -15.482, 15.588], [5.774, -13.335, 15.585], [2.888, -11.196, 15.597], [0.005, -9.057, 15.589], [9.075, -11.913, 15.59], [6.188, -9.77, 15.592], [3.298, -7.626, 15.589], [0.416, -5.478, 15.587], [9.486, -8.337, 15.591], [6.597, -6.198, 15.591], [3.717, -4.057, 15.584], [0.826, -1.912, 15.596], [8.25, -19.05, 15.59], [5.363, -16.91, 15.598], [2.476, -14.768, 15.592], [-0.415, -12.627, 15.585], [6.597, -15.242, 13.894], [3.709, -13.096, 13.895], [0.828, -10.956, 13.894], [9.485, -17.384, 13.892], [7.012, -11.668, 13.893], [4.124, -9.53, 13.897], [1.239, -7.384, 13.892], [9.896, -13.811, 13.892], [7.423, -8.099, 13.895], [4.538, -5.958, 13.892], [1.65, -3.811, 13.893], [10.311, -10.24, 13.897], [6.184, -18.81, 13.897], [3.304, -16.667, 13.895], [0.413, -14.53, 13.894], [9.07, -20.954, 13.892], [7.422, -17.141, 10.396], [4.536, -14.998, 10.396], [1.649, -12.856, 10.396], [-1.237, -10.713, 10.396], [7.835, -13.57, 10.396], [4.948, -11.427, 10.396], [2.062, -9.285, 10.396], [-0.825, -7.142, 10.396], [8.247, -9.999, 10.396], [5.36, -7.856, 10.396], [2.474, -5.714, 10.396], [-0.412, -3.571, 10.396], [8.659, -6.428, 10.396], [5.773, -4.285, 10.396], [2.886, -2.143, 10.396], [0.0, 0.0, 10.396], [8.659, -15.474, 8.702], [5.773, -13.332, 8.702], [2.886, -11.189, 8.702], [0.0, -9.047, 8.702], [9.072, -11.903, 8.702], [6.185, -9.761, 8.702], [3.299, -7.618, 8.702], [0.412, -5.476, 8.702], [9.484, -8.332, 8.702], [6.598, -6.19, 8.702], [3.711, -4.047, 8.702], [0.825, -1.904, 8.702], [8.247, -19.045, 8.702], [5.36, -16.903, 8.702], [2.474, -14.76, 8.702], [-0.412, -12.618, 8.702], [6.598, -15.236, 7.0], [3.711, -13.094, 7.0], [0.825, -10.951, 7.0], [9.484, -17.379, 7.0], [7.01, -11.665, 7.0], [4.124, -9.523, 7.0], [1.237, -7.38, 7.0], [9.896, -13.808, 7.0], [7.422, -8.094, 7.0], [4.536, -5.952, 7.0], [1.649, -3.809, 7.0], [10.309, -10.237, 7.0], [6.185, -18.807, 7.0], [3.299, -16.665, 7.0], [0.412, -14.522, 7.0], [9.072, -20.95, 7.0]]}, "structure_after_dft": {"cell_A": [[-1.649, -14.284, 0.0], [11.546, -8.57, 0.0], [0.0, 0.0, 31.32]], "symbols": ["W", "Se", "Se", "W", "Se", "Se", "W", "Se", "Se", "W", "Se", "Se", "W", "Se", "Se", "W", "Se", "Se", "W", "Se", "Se", "W", "Se", "Se", "W", "Se", "Se", "W", "Se", "Se", "W", "Se", "Se", "W", "Se", "Se", "W", "Se", "Se", "W", "Se", "Se", "W", "Se", "Se", "W", "Se", "Se", "W", "Se", "Se", "W", "Se", "Se", "W", "Se", "Se", "Te", "Te", "Te", "Te", "Te", "Te", "Te", "Te", "Te", "Te", "Te", "Te", "Te", "Te", "Te", "Te", "V", "V", "V", "V", "V", "V", "V", "V", "V", "V", "V", "V", "V", "V", "V", "V", "Te", "Te", "Te", "Te", "Te", "Te", "Te", "Te", "Te", "Te", "Te", "Te", "Te", "Te", "Te", "Te", "Te", "Te", "Te", "Te", "Te", "Te", "Te", "Te", "Te", "Te", "Te", "Te", "Te", "Te", "Te", "Te", "V", "V", "V", "V", "V", "V", "V", "V", "V", "V", "V", "V", "V", "V", "V", "V", "Te", "Te", "Te", "Te", "Te", "Te", "Te", "Te", "Te", "Te", "Te", "Te", "Te", "Te", "Te", "Te"], "positions_A": [[4.131, -29.057, 22.609], [4.134, -27.153, 24.274], [4.134, -27.155, 20.94], [2.489, -26.196, 22.61], [2.482, -24.293, 24.276], [2.482, -24.29, 20.94], [0.832, -23.345, 22.609], [0.836, -21.44, 24.275], [0.834, -21.444, 20.942], [9.078, -31.915, 22.612], [9.081, -30.008, 24.277], [9.081, -30.008, 20.958], [7.431, -29.052, 22.612], [7.433, -27.148, 24.275], [7.437, -27.148, 20.942], [5.782, -26.201, 22.608], [5.778, -24.296, 24.276], [5.772, -24.294, 20.95], [4.128, -23.338, 22.613], [4.134, -21.432, 24.276], [4.139, -21.429, 20.95], [2.482, -20.484, 22.608], [2.481, -18.581, 24.274], [2.48, -18.579, 20.94], [0.833, -17.626, 22.61], [0.83, -15.721, 24.276], [0.829, -15.715, 20.95], [10.734, -29.056, 22.612], [10.733, -27.151, 24.275], [10.735, -27.153, 20.942], [9.085, -26.199, 22.609], [9.081, -24.296, 24.276], [9.078, -24.298, 20.94], [7.43, -23.348, 22.613], [7.436, -21.44, 24.276], [7.436, -21.446, 20.95], [5.788, -20.484, 22.613], [5.784, -18.58, 24.276], [5.786, -18.581, 20.94], [4.133, -17.634, 22.61], [4.132, -15.728, 24.276], [4.128, -15.733, 20.95], [2.484, -14.772, 22.615], [2.488, -12.865, 24.276], [2.494, -12.867, 20.95], [0.837, -11.916, 22.61], [0.833, -10.012, 24.275], [0.83, -10.013, 20.942], [10.725, -23.339, 22.61], [10.731, -21.435, 24.274], [10.733, -21.435, 20.94], [9.083, -20.484, 22.608], [9.078, -18.581, 24.275], [9.076, -18.577, 20.942], [7.43, -17.625, 22.609], [7.43, -15.721, 24.275], [7.431, -15.718, 20.942], [7.426, -17.149, 17.28], [4.546, -14.984, 17.262], [1.636, -12.857, 17.262], [-1.227, -10.719, 17.272], [7.829, -13.574, 17.272], [4.954, -11.428, 17.277], [2.071, -9.28, 17.28], [-0.822, -7.142, 17.244], [8.264, -10.0, 17.262], [5.355, -7.869, 17.261], [2.478, -5.705, 17.272], [-0.416, -3.568, 17.281], [8.655, -6.415, 17.262], [5.774, -4.288, 17.277], [2.898, -2.157, 17.261], [0.001, 0.002, 17.277], [8.643, -15.482, 15.556], [5.775, -13.314, 15.548], [2.892, -11.188, 15.562], [0.019, -9.06, 15.556], [9.078, -11.92, 15.554], [6.201, -9.769, 15.557], [3.285, -7.613, 15.554], [0.418, -5.455, 15.556], [9.486, -8.317, 15.557], [6.587, -6.198, 15.557], [3.73, -4.057, 15.548], [0.824, -1.903, 15.562], [8.262, -19.035, 15.554], [5.363, -16.906, 15.562], [2.476, -14.76, 15.56], [-0.425, -12.628, 15.548], [6.593, -15.237, 13.866], [3.711, -13.09, 13.866], [0.831, -10.958, 13.866], [9.492, -17.378, 13.866], [7.019, -11.665, 13.859], [4.127, -9.523, 13.873], [1.235, -7.376, 13.866], [9.898, -13.814, 13.866], [7.425, -8.094, 13.865], [4.536, -5.958, 13.859], [1.656, -3.803, 13.866], [10.311, -10.237, 13.873], [6.188, -18.808, 13.873], [3.306, -16.664, 13.866], [0.413, -14.527, 13.866], [9.07, -20.946, 13.859], [7.422, -17.141, 10.484], [4.536, -14.998, 10.484], [1.649, -12.856, 10.484], [-1.237, -10.713, 10.484], [7.835, -13.57, 10.484], [4.948, -11.427, 10.484], [2.062, -9.285, 10.484], [-0.825, -7.142, 10.484], [8.247, -9.999, 10.484], [5.36, -7.856, 10.484], [2.474, -5.714, 10.484], [-0.412, -3.571, 10.484], [8.659, -6.428, 10.484], [5.773, -4.285, 10.484], [2.886, -2.143, 10.484], [0.0, 0.0, 10.484], [8.659, -15.474, 8.796], [5.773, -13.332, 8.796], [2.886, -11.189, 8.796], [0.0, -9.047, 8.796], [9.072, -11.903, 8.796], [6.185, -9.761, 8.796], [3.299, -7.618, 8.796], [0.412, -5.476, 8.796], [9.484, -8.332, 8.796], [6.598, -6.19, 8.796], [3.711, -4.047, 8.796], [0.825, -1.904, 8.796], [8.247, -19.045, 8.796], [5.36, -16.903, 8.796], [2.474, -14.76, 8.796], [-0.412, -12.618, 8.796], [6.598, -15.236, 7.08], [3.711, -13.094, 7.08], [0.825, -10.951, 7.08], [9.484, -17.379, 7.08], [7.01, -11.665, 7.08], [4.124, -9.523, 7.08], [1.237, -7.38, 7.08], [9.896, -13.808, 7.08], [7.422, -8.094, 7.08], [4.536, -5.952, 7.08], [1.649, -3.809, 7.08], [10.309, -10.237, 7.08], [6.185, -18.807, 7.08], [3.299, -16.665, 7.08], [0.412, -14.522, 7.08], [9.072, -20.95, 7.08]]}}], "run_times": ["starting structure from the learned potential PET-MAD (153 atoms): 47 s on 16 vCPUs (AMD EPYC).", "r²SCAN+rVV10 relaxation in our DFT code (153 atoms): 2,093 s on 60 vCPUs (AMD EPYC).", "r²SCAN+rVV10 single point in our DFT code (153 atoms): 646 s on 60 vCPUs (AMD EPYC).", "r²SCAN+rVV10 single points on the whole and its two parts in our DFT code (153 atoms): 397 s on 60 vCPUs (AMD EPYC)."]}